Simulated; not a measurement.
{"formula": "BaNiSn2", "space_group": "Cmmm", "property": "optical response and colour of a metal", "method": {"name": "r²SCAN", "program": "dft", "known_error": "In our tests on 21 metals, its reflectance near 633 nm missed the measured one by 4 percentage points in the median, but by 19 to 28 in copper, TiN and AuAl₂, and in an earlier test by 38 in VN."}, "notes": ["The spectrum is that of independent particles, without local fields or spin–orbit coupling. The free electrons' damping isn't calculated, but taken as 0.1 eV. The transitions between bands are smeared by 0.1 eV, and their lifetimes, which would smooth peaks and dips, are left out.", "A reflectance is a flat surface's at normal incidence, and the colour is that of its mirror reflection in daylight. They and ε are means over polarisations. The film is free-standing and has that mean ε, and the sunlight is AM1.5G. The sphere is far smaller than the wavelength, and a value for a range is a mean over photon energy. The dip is the lowest clear local minimum from 390 to 750 nm, and its place is only rough.", "The lowest plasmon is taken as the first energy at which ε₁ rises through zero with an ε₂ under 2, or under 5 if that zero is sharp. The strongest peak of energy loss can lie far higher. Over 8 eV ε₁ often grazes zero, so the plasmon can be many eV wide, and another zero could have counted. Its energy hasn't been tested against measurement."], "caution": "The crystal's structure or ground state is in some doubt; see the notes after the results.", "values": {"unscreened_plasma_energy_of_free_electrons_eV": 4.03, "least_unscreened_plasma_energy_over_polarisations_eV": 1.85, "polarisation_of_plasmon_and_onset": "along a", "lowest_plasmon_eV": 11.58, "interband_onset_eV": null, "reflectance_percent": {"450 nm": 38, "550 nm": 44, "633 nm": 47, "650 nm": 48}, "permittivity_at_633_nm": {"ε1": -0.81, "ε2": 12}, "dip_in_reflectance": {"wavelength_nm": 410, "reflectance_percent": 36}, "interband_ε2": {"0.5 eV": 23, "0.75 eV": 26, "1 eV": 21, "1.25 eV": 16, "1.5 eV": 19, "2 eV": 12, "3 eV": 9.0, "5 eV": 6.7}, "plasmonic_quality_−ε1/ε2_at_633_nm": 0.07, "colour_CIELAB": {"L*": 72, "a*": 0, "b*": 7, "C*": 7}, "sunlight_absorbed_by_an_opaque_piece_percent": 48, "daylight_through_a_10_nm_film_percent": 37, "width_of_hyperbolic_range_eV": 0.0, "absorption_of_a_small_sphere_in_water_um2_per_um3": {"400 to 700 nm": 21, "700 to 1350 nm": 7.9}, "mean_interband_ε2_from_800_to_2500_nm": 21}, "structure": {"cell": {"a": 4.65, "b": 18.752, "c": 4.844}, "sites": [["Ba", "4i", 0, 0.3563, 0], ["Ni", "4j", 0, 0.0659, 0.5], ["Sn", "2a", 0, 0, 0], ["Sn", "2c", 0.5, 0, 0.5], ["Sn", "4j", 0, 0.2036, 0.5]], "relaxed_in": "r²SCAN", "starting_structure": "a calculated one from the Alexandria database"}, "ground_state": {"method": "r²SCAN", "program": "dft", "energy_above_hull_meV_per_atom": 59, "magnetic_order": "none"}, "notes_on_the_results": {"notes": ["The free electrons' plasma energy is 4.03 eV (4.9 along a, 1.9 along b and 4.6 along c). The plasmon is given for light polarised along a, where the crystal conducts best. That polarisation's ε₁ first rises through zero at 1.67 eV, but with an ε₂ of 11 that is too damped to count as a plasmon. The lowest zero that is sharp, or has little loss, is the plasmon at 11.58 eV.", "Up to 8 eV, the mean ε₂ of the transitions between bands has a local peak of 12 at 3.5 eV. For light polarised along a, the ε₂ of the transitions between bands is already over 1 at 0.3 eV, the lowest energy that is looked at, so no onset is given. A clear window, in which it stays under 1 just above the plasmon, is looked for only where the plasmon lies under 5 eV.", "At 633 nm, by axis, ε is 1.2 + 14i along a, −3.7 + 13i along b and 0.04 + 10i along c. Depending on the polarisation, it reflects 46% along a, 53% along b and 43% along c, a contrast of 11 points by the unrounded values.", "The absorption of a small sphere of it in water has no strong, clear peak between 0.5 and 5 eV, but rises to 74 μm² per μm³ by 5 eV. The sphere's plasmon needs ε₁ near −3.5 and a small ε₂.", "From 0.35 eV to 1.58 eV, ε₁ is negative for one polarisation and positive for another, and that is the widest of several such stretches. But to count as hyperbolic it has to be larger in size than ε₂ in both, and no such range is 0.05 eV wide. Within that stretch it comes nearest at 1.28 eV, where ε is −12 + 13i along a, 16 + 22i along b and −8.0 + 15i along c.", "The remaining notes are on the crystal's structure and ground state.", "Another structure of this formula, one built by analogy with a form of SrNiSn₂, in space group Cmcm, lies 29 meV per atom below the crystal."]}, "run_times": {"this_property": ["r²SCAN single point with independent-particle optics (8 atoms, 320 k-points, 160-point k-mesh for the optics, 137 bands, k·p interpolation between the k-points): 2.5 min on 4 vCPUs (Intel Xeon)."]}}